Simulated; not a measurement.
{"formula": "LaBiS3", "space_group": "P2_1/m", "property": "spin–orbit splittings at the band edges", "method": {"name": "r²SCAN with spin–orbit coupling", "program": "dft", "known_error": "In our tests on 11 semiconductors with no atom heavier than tellurium, r²SCAN's split-off energies were typically 5% under the measured ones (in Carrier and Wei, arXiv:cond-mat/0403409), while its gaps are usually too narrow, and its spin splittings have had only one test against measurement (Sakano et al., arXiv:1205.3005)."}, "notes": ["The bands, and so the gap, were made self-consistent with spin–orbit coupling, with no atom moved.", "The crystal has an inversion, which with time reversal keeps every level twofold, so no band's spins are split.", "Coordinates of k are in the reciprocal axes of the conventional cell.", "The remaining notes are on the crystal's structure and ground state.", "Without spin–orbit coupling, the gap in r²SCAN+rVV10 of a compound of Pb, Bi or Po can be far wider than the real one, as it is in PbTe and Bi₂Te₃.", "With spin–orbit coupling a gap in r²SCAN+rVV10 is usually too narrow, so it needn't be nearer the real one than the gap without."], "values": {"r²SCAN_gap_without_the_coupling_eV": 1.62, "r²SCAN_gap_with_the_coupling_eV": 1.02, "valence_top_at": "near k = (0.46, 0, 0.08)", "conduction_bottom_at": "zone-boundary point k = (0.5, 0, 0)", "valence_spin_splitting_meV": 0, "valence_spin_splitting_coefficient_α_eV_Å": 0, "conduction_spin_splitting_meV": 0, "conduction_spin_splitting_coefficient_α_eV_Å": 0}, "structure": {"cell": {"a": 7.97, "b": 4.048, "c": 8.064, "beta": 93.27}, "sites": [["La", "2e", 0.1256, 0.25, 0.2798], ["Bi", "2e", 0.6529, 0.25, 0.1694], ["S", "2e", 0.1205, 0.25, 0.8942], ["S", "2e", 0.6108, 0.25, 0.8223], ["S", "2e", 0.8198, 0.25, 0.4729]], "relaxed_in": "r²SCAN+rVV10", "starting_structure": "a calculated one from the Alexandria database"}, "ground_state": {"method": "r²SCAN+rVV10", "program": "dft", "energy_above_hull_meV_per_atom": 45, "magnetic_order": "none"}, "notes_on_the_results": {"notes": ["Without the coupling, neither edge is a threefold level that lies clear of the other bands, so no split-off energy is given.", "The remaining notes are on the crystal's structure and ground state.", "The crystal lies 45 meV per atom above another structure of this formula, one built by analogy with a form of LaTmS₃, in space group P2_1/m too but with its atoms arranged differently."]}, "run_times": {"this_property": ["r²SCAN single point, 2 runs (10 atoms): 7 s (36 k-points) and 22 s (168 k-points) on 4 vCPUs (AMD EPYC).", "r²SCAN single point with band energies, 3 runs (10 atoms, 36 k-points): from 8 s (bands at 20 k-points) to 14 s (bands at 17 k-points) on 4 vCPUs (AMD EPYC), summing to 36 s.", "r²SCAN+SOC single point with band energies (10 atoms, 36 k-points, with a search for the band edges over many further k-points): 10 s on 16 vCPUs (AMD EPYC).", "Together these used 7.0 vCPU-minutes."]}}